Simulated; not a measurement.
{"series": "The Σ3 (11 11 -1)/(115)[1-10] asymmetric tilt boundary in fcc crystals", "what_changes": "the crystal", "about": "These values are gathered from the members' own records, and the series may have further members that aren't given here. A pair of members is compared in the methods that have both. The methods disagree on it if two put it in opposite orders, each by more than any stated margin, and it's otherwise too close to tell if one is within that margin. Signs are counted likewise. A percentage is null where the mean size is within the margin. Agreement between methods doesn't show that they're right.", "quantities": [{"quantity": "the boundary's energy, in J/m²", "methods_and_checks": ["DFT at 0 K in the DFT code, on the lowest form that a search with potentials found, but for any that was set aside. r²SCAN relaxed it, and PBEsol and RPBE are single points, scaled to their own bulk volumes. The parted faces keep the boundary's repeat, with no larger reconstruction, and may keep part of the boundary. This sort missed its lab check, of clean boundaries in metals. The median of three of our higher-energy boundaries stood for a polycrystal. The energies were measured hot, and ours are at 0 K. Works of separation are unchecked."], "members": [{"member": "Al", "r²SCAN": 0.386, "PBEsol": 0.312, "RPBE": 0.279}, {"member": "Cu", "note": "The grains are distorted even in their middles (an atom's neighbours lie up to 0.14 Å from their places), so the two boundaries interact. ", "r²SCAN": 0.495, "PBEsol": 0.51, "RPBE": 0.4}, {"member": "Ir", "r²SCAN": 1.186, "PBEsol": 1.258, "RPBE": 1.07}, {"member": "Rh", "r²SCAN": 0.948, "PBEsol": 1.028, "RPBE": 0.842}], "agreement": {"margin": 0.02, "all methods": {"on_each_member's_sign": {"agree": 4, "disagree": 0}, "on_each_pair's_order": {"agree": 6, "disagree": 0}}, "PBEsol against r²SCAN": {"on_each_member's_sign": {"agree": 4, "disagree": 0}, "on_each_pair's_order": {"agree": 6, "disagree": 0}, "mean_difference": 0.0233, "mean_absolute_difference_as_percent_of_the_mean_size": 8.0, "mean_absolute_difference_in_changes_between_members_as_percent_of_their_mean_size": 18.2}, "RPBE against r²SCAN": {"on_each_member's_sign": {"agree": 4, "disagree": 0}, "on_each_pair's_order": {"agree": 6, "disagree": 0}, "mean_difference": -0.106, "mean_absolute_difference_as_percent_of_the_mean_size": 14.1, "mean_absolute_difference_in_changes_between_members_as_percent_of_their_mean_size": 2.2}}}, {"quantity": "the work of separation, in J/m²", "methods_and_checks": ["DFT at 0 K in the DFT code, on the lowest form that a search with potentials found, but for any that was set aside. r²SCAN relaxed it, and PBEsol and RPBE are single points, scaled to their own bulk volumes. The parted faces keep the boundary's repeat, with no larger reconstruction, and may keep part of the boundary. This sort missed its lab check, of clean boundaries in metals. The median of three of our higher-energy boundaries stood for a polycrystal. The energies were measured hot, and ours are at 0 K. Works of separation are unchecked."], "members": [{"member": "Al", "r²SCAN": 1.85, "PBEsol": 1.99, "RPBE": 1.52}, {"member": "Cu", "note": "The grains are distorted even in their middles (an atom's neighbours lie up to 0.14 Å from their places), so the two boundaries interact. ", "r²SCAN": 3.26, "PBEsol": 3.43, "RPBE": 2.32}, {"member": "Ir", "r²SCAN": 5.38, "PBEsol": 5.76, "RPBE": 4.45}, {"member": "Rh", "r²SCAN": 4.64, "PBEsol": 5.08, "RPBE": 3.75}], "agreement": {"margin": 0.04, "all methods": {"on_each_member's_sign": {"agree": 4, "disagree": 0}, "on_each_pair's_order": {"agree": 6, "disagree": 0}}, "PBEsol against r²SCAN": {"on_each_member's_sign": {"agree": 4, "disagree": 0}, "on_each_pair's_order": {"agree": 6, "disagree": 0}, "mean_difference": 0.283, "mean_absolute_difference_as_percent_of_the_mean_size": 7.5, "mean_absolute_difference_in_changes_between_members_as_percent_of_their_mean_size": 9.3}, "RPBE against r²SCAN": {"on_each_member's_sign": {"agree": 4, "disagree": 0}, "on_each_pair's_order": {"agree": 6, "disagree": 0}, "mean_difference": -0.772, "mean_absolute_difference_as_percent_of_the_mean_size": 20.4, "mean_absolute_difference_in_changes_between_members_as_percent_of_their_mean_size": 15.6}}}, {"quantity": "the excess volume, in Å³/Å²", "methods_and_checks": ["DFT at 0 K in the DFT code, on the lowest form that a search with potentials found, but for any that was set aside. r²SCAN relaxed it, and PBEsol and RPBE are single points, scaled to their own bulk volumes. The parted faces keep the boundary's repeat, with no larger reconstruction, and may keep part of the boundary. This sort missed its lab check, of clean boundaries in metals. The median of three of our higher-energy boundaries stood for a polycrystal. The energies were measured hot, and ours are at 0 K. Works of separation are unchecked."], "members": [{"member": "Al", "r²SCAN": 0.23}, {"member": "Cu", "note": "The grains are distorted even in their middles (an atom's neighbours lie up to 0.14 Å from their places), so the two boundaries interact. ", "r²SCAN": 0.1}, {"member": "Ir", "r²SCAN": 0.18}, {"member": "Rh", "r²SCAN": 0.18}]}]}